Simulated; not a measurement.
{"formula": "La12InSn3", "space_group": "P4/mmm", "property": "Bader charges", "method": {"name": "r²SCAN, with Bader's analysis of the density", "program": "our DFT code", "known_error": "In our tests on over 100 crystals, our DFT code's and VASP's mean charges of an element differed by 0.01 e in the median, and by about 0.3 e at most, in perchlorates, where our DFT code's match a calculation with all the electrons."}, "notes": ["A Bader charge is not an oxidation state: in a salt it's usually smaller, and in an alloy it also counts how the atoms share the space.", "Our own script averages the atoms' charges, and gives any maximum of the density on a bond between two like atoms of a non-metal or metalloid to those atoms.", "Electrons between the atoms, as in an electride, count as an atom's unless the density has a maximum there.", "The values leave out spin–orbit coupling."], "caution": "The crystal's structure or ground state is in some doubt; see the notes after the results.", "values": {"mean_charges_e": {"La": 0.61, "In": -1.77, "Sn": -1.85}, "mean_basin_volumes_Å3": {"La": 29.2, "In": 41.2, "Sn": 41.9}}, "structure": {"cell": {"a": 5.063, "c": 20.197}, "sites": [["La", "1a", 0, 0, 0], ["La", "1b", 0, 0, 0.5], ["La", "2g", 0, 0, 0.2507], ["La", "4i", 0, 0.5, 0.1265], ["La", "4i", 0, 0.5, 0.3755], ["In", "1c", 0.5, 0.5, 0], ["Sn", "1d", 0.5, 0.5, 0.5], ["Sn", "2h", 0.5, 0.5, 0.2505]], "relaxed_in": "r²SCAN", "starting_structure": "a calculated one from the Alexandria database"}, "ground_state": {"method": "r²SCAN", "program": "our DFT code", "energy_above_hull_meV_per_atom": 0, "magnetic_order": "ferromagnetic", "kind_of_order_is_decided_in_this_method": false}, "notes_on_the_results": {"notes": ["The remaining notes are on the crystal's structure and ground state.", "The magnetic order is undecided, since the lowest states are too close to rank with confidence. DFT often gives a metal weak moments that the real one lacks, so this one's may not be real."]}, "run_times": {"this_property": ["Our DFT code, r²SCAN single point with Bader charges (16 atoms, 484 k-points, spin-polarised): 2.0 min on 16 vCPUs (AMD EPYC)."]}}